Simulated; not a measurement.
{"series": "2 F, at the vacancy that O222 leaves in a stack of amorphous HfO₂ on amorphous SiO₂, and in stacks of the same bonding, by the share of Zr among Hf and Zr", "what_changes": "the share of Zr among Hf and Zr", "about": "These values are gathered from the members' own records, and the series may have further members that aren't given here. A pair of members is compared in the methods that have both. The methods disagree on it if two put it in opposite orders, each by more than any stated margin, and it's otherwise too close to tell if one is within that margin. Signs are counted likewise. A percentage is null where the mean size is within the margin. Agreement between methods doesn't show that they're right.", "quantities": [{"quantity": "the binding energy against the free atoms or radicals, in eV, with the Fermi level at mid-gap in the material that each member names", "methods_and_checks": [{"for": ["0%: a vacancy of O, with amorphous HfO₂"], "about": "Plane-wave PAW DFT, with waves that fade out about a cutoff of 510 eV and end at 561, the one k-point (¼, ¼, ¼) and 0.01 eV of Gaussian smearing. The meta-GGA r²SCAN and the screened hybrid HSE06 each relaxed all the atoms, at a fixed lattice. The learned potential PET-MAD proposed the forms. Each defect is in its lowest held charge, and a group such as OH is whole unless a note says otherwise. A layer's band edges are calculated apart, in the same functional on a k-mesh, and lined up by the potential at its inner atoms. They are the bulk material's, and lack a thin layer's confinement, though a monolayer's are those of the lone sheet. A crystal's have r²SCAN's shift from spin–orbit coupling, which nothing else has, and a glass's lie in the tails of its bands. Against 10 measured activation energies of H₂'s reaction with dangling bonds and of the H's loss, with zero-point terms, HSE06 was 0.35 eV off on average (16% of their size). That missed our marks, but beat predicting no change between like cases. The others' mean misses were: HISS 0.36 eV (17%), r²SCAN 0.39 eV (18%). At the Si and Ge of a channel, its barriers counted from H₂ in the gas were on average 0.33 eV too low (21%), and its energies to free an H atom 0.48 eV too high (18%). Some of the measured barriers count from H₂ dissolved in the oxide, which could move that first error by 0.1 eV (6%) either way. Those are all in Si, SiGe, SiC or SiO₂, and no other material's, passivant's or step's energy was checked. r²SCAN's anharmonic X–H stretches were on average 2.6% from 12 measured ones, some of them on free surfaces. That failed our check, as it did no better between like cases than predicting no change. Against 10 measured levels of dangling bonds at Si and SiC under SiO₂, HSE06 was 0.58 eV off on average (28% of the gap). That failed our check, as it did no better between like cases than predicting no change. On Si its +1/0 levels were on average 0.31 eV too low (28%), and its 0/−1 levels 0.13 eV too high (12%). On SiC those of a C adatom over a second-layer C, which may not be the measured centre, were 2.01 eV too high (62%). Against 46 measured levels of main-group defects in bulk crystals, placed in the middle of such stacks' channels, HSE06 gave a value for 43, and was 0.13 eV off on average (7% of the gap). That missed our marks, but beat predicting no change between like cases. Against 24 measured levels of transition metals placed likewise, HSE06 was 0.18 eV off on average (13% of the gap). That passed our check. Against 9 measured levels in insulators, which are less surely assigned, HSE06 gave a value for 7, and was 0.54 eV off on average (8% of the insulator's calculated gap), mostly too low. That missed our marks, but beat predicting no change between like cases. Against 36 measured valence offsets at insulators, HSE06 was 0.73 eV off on average (36% of their size), mostly too low. That missed our marks, but beat predicting no change between like cases. HSE06's isotropic hyperfine couplings were a median of 22% from 9 measured ones. That missed our marks, but beat predicting no change between like cases. For amorphous HfO₂ on amorphous SiO₂, the HSE06 barrier for holes from amorphous HfO₂ into amorphous SiO₂, as a mean over its interfaces, is 0.37 eV (36%) under the median of 2 laboratories' measurements."}, {"for": ["50%: a vacancy of O, with amorphous Hf₀.₅Zr₀.₅O₂", "100%: a vacancy of O, with amorphous ZrO₂"], "about": "Plane-wave PAW DFT, with waves that fade out about a cutoff of 510 eV and end at 561, the one k-point (¼, ¼, ¼) and 0.01 eV of Gaussian smearing. The meta-GGA r²SCAN and the screened hybrid HSE06 each relaxed all the atoms, at a fixed lattice. The learned potential PET-MAD proposed the forms. Each defect is in its lowest held charge, and a group such as OH is whole unless a note says otherwise. A layer's band edges are calculated apart, in the same functional on a k-mesh, and lined up by the potential at its inner atoms. They are the bulk material's, and lack a thin layer's confinement, though a monolayer's are those of the lone sheet. A crystal's have r²SCAN's shift from spin–orbit coupling, which nothing else has, and a glass's lie in the tails of its bands. Against 10 measured activation energies of H₂'s reaction with dangling bonds and of the H's loss, with zero-point terms, HSE06 was 0.35 eV off on average (16% of their size). That missed our marks, but beat predicting no change between like cases. The others' mean misses were: HISS 0.36 eV (17%), r²SCAN 0.39 eV (18%). At the Si and Ge of a channel, its barriers counted from H₂ in the gas were on average 0.33 eV too low (21%), and its energies to free an H atom 0.48 eV too high (18%). Some of the measured barriers count from H₂ dissolved in the oxide, which could move that first error by 0.1 eV (6%) either way. Those are all in Si, SiGe, SiC or SiO₂, and no other material's, passivant's or step's energy was checked. r²SCAN's anharmonic X–H stretches were on average 2.6% from 12 measured ones, some of them on free surfaces. That failed our check, as it did no better between like cases than predicting no change. Against 10 measured levels of dangling bonds at Si and SiC under SiO₂, HSE06 was 0.58 eV off on average (28% of the gap). That failed our check, as it did no better between like cases than predicting no change. On Si its +1/0 levels were on average 0.31 eV too low (28%), and its 0/−1 levels 0.13 eV too high (12%). On SiC those of a C adatom over a second-layer C, which may not be the measured centre, were 2.01 eV too high (62%). Against 46 measured levels of main-group defects in bulk crystals, placed in the middle of such stacks' channels, HSE06 gave a value for 43, and was 0.13 eV off on average (7% of the gap). That missed our marks, but beat predicting no change between like cases. Against 24 measured levels of transition metals placed likewise, HSE06 was 0.18 eV off on average (13% of the gap). That passed our check. Against 9 measured levels in insulators, which are less surely assigned, HSE06 gave a value for 7, and was 0.54 eV off on average (8% of the insulator's calculated gap), mostly too low. That missed our marks, but beat predicting no change between like cases. Against 36 measured valence offsets at insulators, HSE06 was 0.73 eV off on average (36% of their size), mostly too low. That missed our marks, but beat predicting no change between like cases. HSE06's isotropic hyperfine couplings were a median of 22% from 9 measured ones. That missed our marks, but beat predicting no change between like cases."}], "members": [{"member": "0%: a vacancy of O, with amorphous HfO₂", "note": "At mid-gap HSE06 has the charge +2 when bare, and 0 with the passivant. Bare: In r²SCAN charge +2 lies 0.79 eV lower, by its relaxation alone, once the defect has moved to a site nearby, which isn't counted here. With the passivant: In HSE06's charge 0 the stack has rebonded well beyond the defect, and an atom over 5 Å away has moved by over 1 Å. Its energy and levels include that rearrangement.", "HSE06": 9.77, "HISS": 9.81, "r²SCAN": 10.93}, {"member": "50%: a vacancy of O, with amorphous Hf₀.₅Zr₀.₅O₂", "note": "At mid-gap HSE06 has the charge +2 when bare, and 0 with the passivant. Bare: In r²SCAN charge +2 lies 0.85 eV lower, by its relaxation alone, once the defect has moved to a site nearby, which isn't counted here. With the passivant: In HSE06's charge 0 the stack has rebonded well beyond the defect, and an atom over 5 Å away has moved by over 1 Å. Its energy and levels include that rearrangement.", "HSE06": 9.4, "HISS": 9.47, "r²SCAN": 10.56}, {"member": "100%: a vacancy of O, with amorphous ZrO₂", "note": "At mid-gap HSE06 has the charge +2 when bare, and 0 with the passivant. Bare: In HSE06's charge +2 every held start rebonded, so that the defect left the site at which it was made, or spread into the glass. A level to a charge that stayed includes that rearrangement, which needn't be undone when the carrier returns.", "HSE06": 8.06, "HISS": 7.98, "r²SCAN": 8.99}], "agreement": {"margin": 0.05, "all methods": {"on_each_member's_sign": {"agree": 3, "disagree": 0}, "on_each_pair's_order": {"agree": 3, "disagree": 0}}, "HISS against HSE06": {"on_each_member's_sign": {"agree": 3, "disagree": 0}, "on_each_pair's_order": {"agree": 3, "disagree": 0}, "mean_difference": 0.01, "mean_absolute_difference_as_percent_of_the_mean_size": 0.7, "mean_absolute_difference_in_changes_between_members_as_percent_of_their_mean_size": 8.8}, "r²SCAN against HSE06": {"on_each_member's_sign": {"agree": 3, "disagree": 0}, "on_each_pair's_order": {"agree": 3, "disagree": 0}, "mean_difference": 1.08, "mean_absolute_difference_as_percent_of_the_mean_size": 11.9, "mean_absolute_difference_in_changes_between_members_as_percent_of_their_mean_size": 13.5}}}, {"quantity": "the energy that passivation takes up, in eV, with atoms exchanged with their elements and the Fermi level at mid-gap in the material that each member names", "methods_and_checks": [{"for": ["0%: a vacancy of O, with amorphous HfO₂"], "about": "Plane-wave PAW DFT, with waves that fade out about a cutoff of 510 eV and end at 561, the one k-point (¼, ¼, ¼) and 0.01 eV of Gaussian smearing. The meta-GGA r²SCAN and the screened hybrid HSE06 each relaxed all the atoms, at a fixed lattice. The learned potential PET-MAD proposed the forms. Each defect is in its lowest held charge, and a group such as OH is whole unless a note says otherwise. A layer's band edges are calculated apart, in the same functional on a k-mesh, and lined up by the potential at its inner atoms. They are the bulk material's, and lack a thin layer's confinement, though a monolayer's are those of the lone sheet. A crystal's have r²SCAN's shift from spin–orbit coupling, which nothing else has, and a glass's lie in the tails of its bands. Against 10 measured activation energies of H₂'s reaction with dangling bonds and of the H's loss, with zero-point terms, HSE06 was 0.35 eV off on average (16% of their size). That missed our marks, but beat predicting no change between like cases. The others' mean misses were: HISS 0.36 eV (17%), r²SCAN 0.39 eV (18%). At the Si and Ge of a channel, its barriers counted from H₂ in the gas were on average 0.33 eV too low (21%), and its energies to free an H atom 0.48 eV too high (18%). Some of the measured barriers count from H₂ dissolved in the oxide, which could move that first error by 0.1 eV (6%) either way. Those are all in Si, SiGe, SiC or SiO₂, and no other material's, passivant's or step's energy was checked. r²SCAN's anharmonic X–H stretches were on average 2.6% from 12 measured ones, some of them on free surfaces. That failed our check, as it did no better between like cases than predicting no change. Against 10 measured levels of dangling bonds at Si and SiC under SiO₂, HSE06 was 0.58 eV off on average (28% of the gap). That failed our check, as it did no better between like cases than predicting no change. On Si its +1/0 levels were on average 0.31 eV too low (28%), and its 0/−1 levels 0.13 eV too high (12%). On SiC those of a C adatom over a second-layer C, which may not be the measured centre, were 2.01 eV too high (62%). Against 46 measured levels of main-group defects in bulk crystals, placed in the middle of such stacks' channels, HSE06 gave a value for 43, and was 0.13 eV off on average (7% of the gap). That missed our marks, but beat predicting no change between like cases. Against 24 measured levels of transition metals placed likewise, HSE06 was 0.18 eV off on average (13% of the gap). That passed our check. Against 9 measured levels in insulators, which are less surely assigned, HSE06 gave a value for 7, and was 0.54 eV off on average (8% of the insulator's calculated gap), mostly too low. That missed our marks, but beat predicting no change between like cases. Against 36 measured valence offsets at insulators, HSE06 was 0.73 eV off on average (36% of their size), mostly too low. That missed our marks, but beat predicting no change between like cases. HSE06's isotropic hyperfine couplings were a median of 22% from 9 measured ones. That missed our marks, but beat predicting no change between like cases. For amorphous HfO₂ on amorphous SiO₂, the HSE06 barrier for holes from amorphous HfO₂ into amorphous SiO₂, as a mean over its interfaces, is 0.37 eV (36%) under the median of 2 laboratories' measurements."}, {"for": ["50%: a vacancy of O, with amorphous Hf₀.₅Zr₀.₅O₂", "100%: a vacancy of O, with amorphous ZrO₂"], "about": "Plane-wave PAW DFT, with waves that fade out about a cutoff of 510 eV and end at 561, the one k-point (¼, ¼, ¼) and 0.01 eV of Gaussian smearing. The meta-GGA r²SCAN and the screened hybrid HSE06 each relaxed all the atoms, at a fixed lattice. The learned potential PET-MAD proposed the forms. Each defect is in its lowest held charge, and a group such as OH is whole unless a note says otherwise. A layer's band edges are calculated apart, in the same functional on a k-mesh, and lined up by the potential at its inner atoms. They are the bulk material's, and lack a thin layer's confinement, though a monolayer's are those of the lone sheet. A crystal's have r²SCAN's shift from spin–orbit coupling, which nothing else has, and a glass's lie in the tails of its bands. Against 10 measured activation energies of H₂'s reaction with dangling bonds and of the H's loss, with zero-point terms, HSE06 was 0.35 eV off on average (16% of their size). That missed our marks, but beat predicting no change between like cases. The others' mean misses were: HISS 0.36 eV (17%), r²SCAN 0.39 eV (18%). At the Si and Ge of a channel, its barriers counted from H₂ in the gas were on average 0.33 eV too low (21%), and its energies to free an H atom 0.48 eV too high (18%). Some of the measured barriers count from H₂ dissolved in the oxide, which could move that first error by 0.1 eV (6%) either way. Those are all in Si, SiGe, SiC or SiO₂, and no other material's, passivant's or step's energy was checked. r²SCAN's anharmonic X–H stretches were on average 2.6% from 12 measured ones, some of them on free surfaces. That failed our check, as it did no better between like cases than predicting no change. Against 10 measured levels of dangling bonds at Si and SiC under SiO₂, HSE06 was 0.58 eV off on average (28% of the gap). That failed our check, as it did no better between like cases than predicting no change. On Si its +1/0 levels were on average 0.31 eV too low (28%), and its 0/−1 levels 0.13 eV too high (12%). On SiC those of a C adatom over a second-layer C, which may not be the measured centre, were 2.01 eV too high (62%). Against 46 measured levels of main-group defects in bulk crystals, placed in the middle of such stacks' channels, HSE06 gave a value for 43, and was 0.13 eV off on average (7% of the gap). That missed our marks, but beat predicting no change between like cases. Against 24 measured levels of transition metals placed likewise, HSE06 was 0.18 eV off on average (13% of the gap). That passed our check. Against 9 measured levels in insulators, which are less surely assigned, HSE06 gave a value for 7, and was 0.54 eV off on average (8% of the insulator's calculated gap), mostly too low. That missed our marks, but beat predicting no change between like cases. Against 36 measured valence offsets at insulators, HSE06 was 0.73 eV off on average (36% of their size), mostly too low. That missed our marks, but beat predicting no change between like cases. HSE06's isotropic hyperfine couplings were a median of 22% from 9 measured ones. That missed our marks, but beat predicting no change between like cases."}], "members": [{"member": "0%: a vacancy of O, with amorphous HfO₂", "note": "At mid-gap HSE06 has the charge +2 when bare, and 0 with the passivant. Bare: In r²SCAN charge +2 lies 0.79 eV lower, by its relaxation alone, once the defect has moved to a site nearby, which isn't counted here. With the passivant: In HSE06's charge 0 the stack has rebonded well beyond the defect, and an atom over 5 Å away has moved by over 1 Å. Its energy and levels include that rearrangement.", "HSE06": -8.22, "HISS": -8.52, "r²SCAN": -9.22}, {"member": "50%: a vacancy of O, with amorphous Hf₀.₅Zr₀.₅O₂", "note": "At mid-gap HSE06 has the charge +2 when bare, and 0 with the passivant. Bare: In r²SCAN charge +2 lies 0.85 eV lower, by its relaxation alone, once the defect has moved to a site nearby, which isn't counted here. With the passivant: In HSE06's charge 0 the stack has rebonded well beyond the defect, and an atom over 5 Å away has moved by over 1 Å. Its energy and levels include that rearrangement.", "HSE06": -7.85, "HISS": -8.17, "r²SCAN": -8.85}, {"member": "100%: a vacancy of O, with amorphous ZrO₂", "note": "At mid-gap HSE06 has the charge +2 when bare, and 0 with the passivant. Bare: In HSE06's charge +2 every held start rebonded, so that the defect left the site at which it was made, or spread into the glass. A level to a charge that stayed includes that rearrangement, which needn't be undone when the carrier returns.", "HSE06": -6.5, "HISS": -6.68, "r²SCAN": -7.28}], "agreement": {"margin": 0.05, "all methods": {"on_each_member's_sign": {"agree": 3, "disagree": 0}, "on_each_pair's_order": {"agree": 3, "disagree": 0}}, "HISS against HSE06": {"on_each_member's_sign": {"agree": 3, "disagree": 0}, "on_each_pair's_order": {"agree": 3, "disagree": 0}, "mean_difference": -0.267, "mean_absolute_difference_as_percent_of_the_mean_size": 3.5, "mean_absolute_difference_in_changes_between_members_as_percent_of_their_mean_size": 8.1}, "r²SCAN against HSE06": {"on_each_member's_sign": {"agree": 3, "disagree": 0}, "on_each_pair's_order": {"agree": 3, "disagree": 0}, "mean_difference": -0.927, "mean_absolute_difference_as_percent_of_the_mean_size": 12.3, "mean_absolute_difference_in_changes_between_members_as_percent_of_their_mean_size": 12.8}}}]}